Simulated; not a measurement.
{"formula": "Cs3Pm3PuS8", "space_group": "R-3m", "property": "magnetic ground state among collinear orders", "method": {"name": "r²SCAN+rVV10", "program": "Our DFT code, and our DFT code for spin–orbit coupling", "known_error": "On compounds of Ce, Yb and the actinides in our tests, it told rightly whether a magnet has a net moment or is an antiferromagnet in 29 of 41, and gave moments to 30 of 43 that have no magnetic order."}, "notes": ["The moments are spins alone, and a site's is that within a sphere whose radius is about 0.4 of its atom's shortest bond.", "A label such as S2 counts that element's sites, in the structure's order.", "The values with spin–orbit coupling rest on a further run, with no atom moved and the spins started along c. All the others leave it out. A small change in an actinide's spin doesn't show that the coupling matters little.", "Pm is calculated as trivalent, with its 4f electrons held in the core, so their moment and levels are left out. Its PAW file is pslibrary's, regenerated with an added f projector that was set by agreement with VASP.", "A partly filled 5f shell has several states in r²SCAN, and a calculation can end in one that is up to 0.1 eV per atom above the lowest, with another gap and another ranking of the magnetic orders.", "The moments on plutonium are the spins alone, without the orbital moment, which opposes the spin and is usually as large or larger. The real moments on plutonium, and their order, may be quite different, or they may vanish. With five 5f electrons plutonium's real moment is about 1 μB at most, and with six it is zero, so a larger spin here doesn't mean a larger real moment.", "The fillings of the 5f orbitals in these states weren't compared, so some of the difference between them may not be a coupling of the spins.", "r²SCAN puts the filled 5f levels of plutonium too high and the empty ones too low, so the real gap may be much wider than r²SCAN's.", "With spin–orbit coupling a gap in r²SCAN+rVV10 is usually too narrow, so it needn't be nearer the real one than the gap without."], "caution": "Some of these results are doubtful; see the notes after them.", "values": {"magnetic_order_without_4f_moments": "antiferromagnetic", "kind_of_order_is_decided_in_this_method": true, "net_moment_without_4f_moments_μB_per_formula_unit": 0.0, "site_moments_without_4f_moments_μB": {"Pu": [4.01, -4.01], "S2": [0.04, -0.04]}, "with_spin_orbit": {"sizes_of_spin_moments_without_4f_moments_μB": {"Pu": 3.78}}, "without_it_on_the_same_k_points": {"sizes_of_spin_moments_without_4f_moments_μB": {"Pu": 3.98}}, "list_of_orders": [{"order": "the ground state's order (spins opposed in 2/3 of the Pu–Pu pairs at 8.27 Å and 2/3 at 9.41 Å)", "energy_meV_per_magnetic_atom": -86}, {"order": "spins opposed in 2/3 of the Pu–Pu pairs at 8.27 Å and 1/3 at 9.41 Å", "energy_meV_per_magnetic_atom": -86}, {"order": "spins opposed in none of the Pu–Pu pairs at 8.27 Å and all at 9.41 Å", "energy_meV_per_magnetic_atom": -0.6}, {"order": "parallel spins", "energy_meV_per_magnetic_atom": 0}]}, "structure": {"cell": {"a": 8.24, "c": 24.44}, "sites": [["Cs", "9d", 0.5, 0, 0.5], ["Pm", "9e", 0.5, 0, 0], ["Pu", "3a", 0, 0, 0], ["S", "6c", 0, 0, 0.2713], ["S", "18h", 0.1603, 0.8397, 0.0599]], "relaxed_in": "r²SCAN+rVV10", "starting_structure": "a calculated one from the Alexandria database"}, "ground_state": {"method": "r²SCAN+rVV10", "program": "Our DFT code, and our DFT code for spin–orbit coupling", "energy_above_hull_meV_per_atom": 16}, "notes_on_the_results": {"notes": ["By their coarse meshes of k-points, the list's energies can be several meV off.", "Spins are opposed in 2/3 of the Pu–Pu pairs at 8.24 Å and in 2/3 at 9.43 Å. The spins form alternating (012) layers, 6.2 Å apart. With its spins parallel, the net moment is 4.00 μB per formula unit, which counts the spin outside the spheres too.", "This is the lowest state found from four collinear starts. The list's distances and energies, per Pu, are from rougher runs with fewer k-points, on the structure relaxed from parallel spins. With the two compared states relaxed and with the full k-points, this state lies 95 meV per Pu below parallel spins.", "The earlier builds can't add it with PAW files that hold 4f electrons in the core. The runs started from the ground state's moments, but not from its filling of the f orbitals, and may have ended in another. The two runs' gaps are 0.91 eV with the coupling and 1.05 eV without it, and the gap that is given adds that change to the ground state's own. The run with the coupling was started afresh, and also from the state without it. They ended up to 2.6 meV per atom apart, and the lowest is given, though there may be lower states. The spins' common axis was held where it started, and another may be lower in energy."]}}